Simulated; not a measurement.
{"formula": "Sc5SbS4", "space_group": "Immm", "property": "orbital make-up of the electronic states", "method": {"name": "r²SCAN, with Löwdin's projections of the states", "program": "our DFT code", "known_error": "In our tests on 61 crystals, our DFT code and VASP agreed within 0.05 eV on a centre and 1 point on a share nine times in ten, but another choice of orbitals often changes a share by 10 to 60% of itself, and typically moves a centre by 0.1 eV, or by 0.3 for an early metal's d and 0.7 for a metal's p."}, "notes": ["Our DFT code projects the states on free atoms' orbitals, made orthogonal by Löwdin's method, and our own script averages over energy, so counts and shares are approximate.", "A shell's centre is the mean energy of the middle 80% of its filled states, over all its element's atoms, and its marks are the means around their 10% and 90% points. Its count includes its share of the bonds, so a formally empty shell has one too.", "Energies are from the Fermi level, and states are counted down to −17 eV. A shell may have gaps between its marks, so its centre is a mean and needn't be a level. Weight in a distant band can pull a mark far out, and the centre too.", "Densities of states are of both spins, and are converged to about 5%, except beside narrow peaks and in dips. Those at the Fermi level are averaged over about 0.1 eV, so beside a steep edge they take in its tail.", "The rest of the states lies in shells that aren't named, such as most elements' outer s, or in no orbital, as between the atoms. Most metals' empty p shells aren't projected on, so their neighbours' counts and shares take in part of that weight.", "The d shell of Sc is wide enough to take in part of the neighbours' states, so its weight in the filled states and at the Fermi level can be too high.", "These states are calculated without spin–orbit coupling, which would split Sb 5p."], "structure": {"cell": {"a": 3.765, "b": 5.403, "c": 18.924}, "sites": [["Sc", "2a", 0, 0, 0], ["Sc", "4i", 0, 0, 0.1996], ["Sc", "4i", 0, 0, 0.3869], ["Sb", "2d", 0.5, 0, 0.5], ["S", "4j", 0.5, 0, 0.1017], ["S", "4j", 0.5, 0, 0.2947]], "relaxed_in": "r²SCAN", "starting_structure": "a calculated one from the Alexandria database"}, "values": {"filled_shells": {"Sc 3d": {"electrons_per_atom": 1.9, "centre_eV": -3.4, "lower_mark_eV": null, "upper_mark_eV": -0.3}, "Sb 5s": {"electrons_per_atom": 1.5, "centre_eV": -10.4, "lower_mark_eV": -10.8, "upper_mark_eV": -8.5}, "Sb 5p": {"electrons_per_atom": 4.0, "centre_eV": -3.28, "lower_mark_eV": -5.8, "upper_mark_eV": -1.9}, "S 3p": {"electrons_per_atom": 4.8, "centre_eV": -5.53, "lower_mark_eV": -6.8, "upper_mark_eV": -4.3}}, "states_at_the_fermi_level_per_eV_per_atom": 0.5, "mean_states_per_eV_per_atom_in_ranges_from_the_fermi_level": {"−1.5 to 0 eV": 0.27, "−0.3 to 0 eV": 0.44, "0 to 0.3 eV": 0.57, "0 to 1.5 eV": 1.03}, "shares_at_the_fermi_level_percent": {"Sc 3d": 86, "S 3p": 5, "Sb 5p": 2, "the rest": 7}, "states_at_the_fermi_level_per_eV_per_atom_of_its_element": {"Sc 3d": 0.85, "Sb 5s": 0.007, "Sb 5p": 0.11, "S 3p": 0.062}}, "ground_state": {"method": "r²SCAN", "program": "our DFT code", "energy_above_hull_meV_per_atom": 77, "magnetic_order": "none"}, "notes_on_the_results": {"notes": ["Part of Sc 3d lies far down, among the s bands, which pull its lower mark down to −9.1 eV, so that isn't given as a value.", "Within 1.5 eV of the Fermi level the density of states, per eV and atom and averaged over about 0.1 eV, is highest (1.95) at the upper end of that range. Within 1.5 eV of the Fermi level it is lowest (0.11) at −1.45 eV."]}, "run_times": {"this_property": ["Our DFT code, r²SCAN single point with density of states (10 atoms, 10×10×10 k-mesh, 18×18×18 k-mesh for the density of states): 50 s on 16 vCPUs (AMD EPYC)."]}}